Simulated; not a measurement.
{"formula": "ScCo2Ni4", "space_group": "I4/mmm", "property": "relaxed structure and formation energy", "method": {"name": "r²SCAN", "program": "dft", "known_error": "On magnetic metals in our tests, it missed measured formation enthalpies by 0.08 eV per atom and volumes by 2% on average. Its competing phases and elements may have used any of our builds. Put on one zero, their energies agreed within 0.13 meV per atom in nine of ten, but about one magnetic run in fifty ended in another state."}, "notes": ["A learned potential took the relaxation's first steps, and DFT finished it. No distortion of lower symmetry was looked for, except any that an order of spins or orbitals brings, so the crystal may be unstable against one.", "The hull is built from a list of measured and predicted phases of these elements, in the same method. Most of those were relaxed by a learned potential and then loosely by DFT, which in a few left the potential's cell as it was.", "In our tests the cohesive energies of 22 transition metals missed by 0.4 eV per atom on average, and a compound carries its elements' errors in proportion.", "The states at the Fermi level are averaged over about 0.1 eV.", "The formation energy is relative to hcp Sc (ferromagnetic in r²SCAN, unlike the real metal; the moments lower that metal by about 40 meV per Sc atom), ferromagnetic fcc Co (lower in r²SCAN than its usual form) and ferromagnetic fcc Ni.", "Our list of phases has no other structure of this formula, so none was compared.", "r²SCAN puts the magnetic metals Cr, Fe and Co too low in energy beside many of their compounds, so one that has been made can seem unstable, most of all where that element is among its competing phases. In our tests, the formation energies of CoSb, Co₂P, Zr₂Co, HfCo₂, FeGe, FeSi and Cr₃Si lay about 0.1 to 0.2 eV per atom above measured ones, but those of Pt's alloys with Cr or Fe (CrPt₃, FePt, FePt₃ and Fe₃Pt) lay about as far below.", "r²SCAN can give a metal moments that are too large, or that the real one lacks, and can choose the wrong order."], "values": {"formation_energy_eV_per_atom": -0.163, "energy_above_hull_meV_per_atom": 76, "cohesive_energy_eV_per_atom": 4.75, "band_gap_eV": 0.0, "states_at_fermi_level_per_eV_per_atom": 1.11, "unenhanced_sommerfeld_coefficient_mJ_per_K2_per_mol_of_atoms": 2.63, "density_g_per_cm3": 7.82, "volume_Å3_per_atom": 12.07, "magnetic_order": "ferromagnetic", "kind_of_order_is_decided_in_this_method": true, "net_moment_μB_per_formula_unit": 5.33, "dimensions_of_bonding": 3, "is_polar": false, "nearest_neighbours_Å": {"Co–Co": 2.31, "Ni–Ni": 2.38, "Sc–Ni": 2.59}, "neighbours": {"Sc": "12 Ni (4 at 2.59 and 8 at 2.86 Å) and 8 Co at 3.23 Å", "Co": "2 Co at 2.31 Å, 8 Ni at 2.47 Å and 4 Sc at 3.23 Å", "Ni": "4 Ni (2 at 2.38 and 2 at 2.48 Å), 4 Co at 2.47 Å and 3 Sc (1 at 2.59 and 2 at 2.86 Å)"}, "lowest_mixture_of_other_formulas": [{"formula": "Co3Ni", "space_group": "P6_3/mmc", "share_of_atoms": 0.381, "formation_energy_eV_per_atom": -0.021, "structure_is_from": "the Materials Project"}, {"formula": "ScNi3", "space_group": "R-3m", "share_of_atoms": 0.381, "formation_energy_eV_per_atom": -0.401, "structure_is_by_analogy": true}, {"formula": "ScNi4", "space_group": "C2/m", "share_of_atoms": 0.238, "formation_energy_eV_per_atom": -0.329, "structure_is_by_analogy": true}], "energy_above_that_mixture_meV_per_atom": 76}, "structure": {"cell": {"a": 6.042, "c": 4.628}, "sites": [["Sc", "2a", 0, 0, 0], ["Co", "4d", 0, 0.5, 0.25], ["Ni", "8h", 0.3029, 0.3029, 0]], "relaxed_in": "r²SCAN", "before_relaxation": {"source": "a calculated one from the Alexandria database", "space_group": "I4/mmm", "cell": {"a": 6.069, "c": 4.68}, "sites": [["Sc", "2a", 0, 0, 0], ["Co", "4d", 0, 0.5, 0.25], ["Ni", "8h", 0.3033, 0.3033, 0]]}}, "run_times": {"relaxation_and_ground_state": ["The learned potential PET-OMat, first guess at the structure, which DFT may not use (7 atoms): 8 s on 4 vCPUs (Intel Xeon).", "r²SCAN single point, 9 runs: from 8 s (7 atoms, 500 k-points, light settings) to 32 s (7 atoms, 11×11×11 k-mesh, spin-polarised) on 4 vCPUs (AMD EPYC), summing to 2.8 min.", "r²SCAN single point, 8 runs (spin-polarised): from 15 s (14 atoms, 384 k-points, light settings) to 58 s (28 atoms, 192 k-points, light settings) on 16 vCPUs, summing to 3.9 min.", "r²SCAN relaxation, 4 runs (spin-polarised): from 10 s (7 atoms, 8×8×8 k-mesh, 5 steps) to 2.4 min (14 atoms, 256 k-points, 10 steps) on 16 vCPUs, summing to 3.8 min.", "r²SCAN single point (7 atoms, 500 k-points, spin-polarised, light settings): 38 s on 4 vCPUs (AMD EPYC).", "r²SCAN single point with band energies (7 atoms, 11×11×11 k-mesh, bands at 248 k-points, spin-polarised): 17 s on 16 vCPUs (AMD EPYC).", "Together these used 2.4 vCPU-hours."]}}